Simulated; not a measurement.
{"formula": "InGaSb2", "space_group": "I-42d", "property": "surface energy and band edges", "of": {"face": "(1 1 0)", "termination": "Sb, with InGa at 0.10 Å beneath it as cut"}, "method": {"name": "r²SCAN+rVV10 on a slab, with HSE06 for the band edges that are marked so", "program": "dft", "known_error": "In our tests on ten faces, ionisation energies were on average 0.4 eV off in HSE06 and 0.8 in r²SCAN, and up to 1.1 and 1.7 too low (MgO), and seven faces' affinities 0.3 and 0.4 eV off on average, and up to 0.9 and 1.2; the surface energy is untested."}, "notes": ["The cut breaks 3.6 Ga–Sb (2.65 Å) and 3.6 In–Sb (2.82 Å) bonds per nm², for the two new faces together.", "The slab is bare and stoichiometric. A learned potential (PET-OMat) chose its cut and starting positions, from which r²SCAN+rVV10 relaxed it, with its middle held. A reconstruction may have been missed.", "The remaining notes are on the crystal's structure and ground state.", "The ground state's two gaps alone don't show whether spin–orbit coupling has inverted the bands.", "With spin–orbit coupling a gap in r²SCAN+rVV10 is usually too narrow, unless the bands are inverted, so it needn't be nearer the real one than the gap without."], "caution": "Some of these results are doubtful; see the notes after them.", "values": {"surface_energy_J_per_m2": 0.61, "ionisation_energy_eV": 4.67, "electron_affinity_eV": 4.4, "ionisation_energy_hse06_eV": 4.8, "electron_affinity_hse06_eV": 4.22, "gap_at_face_eV": 0.28, "tensile_surface_stress_averaged_over_directions_N_per_m": 0.5, "outer_atoms_move_out_from_slab_middle_A": {"Sb": 0.28}}, "structure": {"cell": {"a": 6.322, "c": 12.56}, "sites": [["In", "4a", 0, 0, 0], ["Ga", "4b", 0, 0, 0.5], ["Sb", "8d", 0.2729, 0.25, 0.125]], "relaxed_in": "r²SCAN+rVV10", "starting_structure": "a calculated one from the Alexandria database", "slab": {"atoms": 40, "thickness_A": 22.4, "surface_cell": {"a": 7.71, "b": 7.71, "gamma": 109.1}}}, "ground_state": {"method": "r²SCAN+rVV10", "program": "dft", "energy_above_hull_meV_per_atom": 5, "magnetic_order": "none"}, "notes_on_the_results": {"notes": ["The values leave out spin–orbit coupling, which takes the crystal's gap from 0.28 to 0.06 eV, and can move both band edges. If it inverts the bands, the real face may have states that cross the gap.", "The remaining notes are on the crystal's structure and ground state.", "In r²SCAN+rVV10, a gap as narrow as this crystal's is often half the real one, or less."]}, "run_times": {"this_property": ["The learned potential PET-OMat, first guess at the structure, which DFT may not use (8 atoms): 7 s on 4 vCPUs (Intel Xeon).", "The learned potential PET-OMat, screening and relaxations of candidate slabs, 3 runs (at most 128 atoms): from 64 s (1 face) to 4.8 min (13 faces) on 16 vCPUs, summing to 7.2 min.", "r²SCAN+rVV10 relaxation in a fixed cell, 8 runs (cell with vacuum): from 27 s (32 atoms, 8 k-points, 4 steps) to 2.5 min (64 atoms, 8 k-points, 7 steps) on 16 vCPUs (AMD EPYC), summing to 11 min.", "r²SCAN+rVV10 single point, 17 runs: from 14 s (24 atoms, 9 k-points, cell with vacuum) to 2.1 min (48 atoms, 49 k-points, cell with vacuum) on 16 vCPUs (AMD EPYC), summing to 13 min.", "r²SCAN+rVV10 single point, 2 runs: 11 s (8 atoms, 128 k-points) and 42 s (16 atoms, 60 k-points) on 4 vCPUs (AMD EPYC).", "r²SCAN+rVV10 single point with band energies, 4 runs (cell with vacuum): from 89 s (40 atoms, 16 k-points, bands at 20 k-points) to 2.9 min (64 atoms, 10 k-points, bands at 14 k-points) on 16 vCPUs (AMD EPYC), summing to 8.8 min.", "r²SCAN+rVV10 single point with band energies (8 atoms, 75 k-points, bands at 1 k-point): 9 s on 4 vCPUs (AMD EPYC).", "HSE06 single point with band energies, 2 runs (8 atoms, 75 k-points): 27 s (bands at 1 k-point) and 82 s (bands at 3 k-points) on 16 vCPUs (AMD EPYC).", "HSE06 single point, 2 runs (cell with vacuum): 10 min (24 atoms, 9 k-points) and 28 min (32 atoms, 6 k-points) on 16 vCPUs (AMD EPYC).", "HSE06 single point, 2 runs (48 atoms, 6 k-points, cell with vacuum): 2.5 to 2.7 h each on 32 vCPUs (AMD EPYC).", "Together these used 188 vCPU-hours.", "These runs were for 5 cuts of its faces together."]}}